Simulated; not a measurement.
{"film": "amorphous SiOₓ with x = 1.5", "gas": "HCl", "bond": "Si–O", "reaction": "Si–O + HCl → Si–Cl + H–O", "method": "Plane-wave PAW DFT in VASP 6.6.1, at Γ, in fixed periodic cells with one molecule and no spin. The learned potential PET-MAD, with D3(BJ), proposed paths from each bond's roomiest sides, chose the bonds that DFT repeats, and chose the optimiser's steps. r²SCAN+rVV10 converged every minimum and saddle on its own forces at 400 eV, and relaxed down both sides of each saddle. Vibrations, and the energies that an outcome or a doubt quotes, are also at those settings. The other energies are single points at those structures, at 600 eV and with harder PAW datasets for most non-metals, in r²SCAN+rVV10, r²SCAN, rev-vdW-DF2 and PBE0-D3(BJ), of which the last three may prefer other structures. The top and the products were also tried as a triplet and with opposed spins, in r²SCAN+rVV10.", "cells": "The film is modelled by 5 periodic cells, with no surface, which were chosen from 12 for a low energy and a wide gap. Each was built from chosen groups, with no dangling bond, by Wooten, Winer and Weaire's bond switching on our own rough springs, at a chosen 2.2 g/cm³, so its chemistry is assumed, and a deposited film has more defects. The learned potential PET-MAD-S 1.6 then relaxed each, with or without a brief anneal, and kept whichever of 60 or more local disturbances lowered it, and r²SCAN+rVV10 relaxed it to zero stress. This record uses 3 of them, with their atoms relaxed again in VASP.", "atoms_in_a_cell": {"Si": 44, "O": 66}, "check_against_measurements": "These reactions missed our check against the literature, which is thin, and covers only H₂O and H₂ at Si–O, Ge–O, Si–Si and Si–N. With zero-point energies, r²SCAN+rVV10's lowest energies of reaction were 0.5 to 1.6 eV under four measured enthalpies, in silica, a sodium silicate and amorphous silicon, with one sign right. That mean error of 1.1 eV, or 530% of their size, misses both our first mark of 35% and the looser 0.3 eV that replaced it. Looking afterwards, we found each measured value between our lowest and typical ones, so these quickly made cells' most strained bonds are probably weaker than those that such measurements see. Only two of three measured orders were right, as H₂ came out harder to free from silicon than from its nitride. Two barriers met their mark of 25% on average, which says little: H₂'s release from silicon was 36% too high, and SiO₂'s typical barrier for H₂O matched a value that a model only extrapolates from the growth of cracks.", "known_errors": "In 14 such reactions of small molecules, all four functionals put the top too low against CCSD(T), by 0.16 to 0.23 eV on average (12 to 18%). So their agreement doesn't bound the error, and a rate may be 10³ to 10⁴ times too high at 25 °C, though tunnelling would raise the true one. Their energies of reaction were 0.03 to 0.05 eV off (4 to 8%). At 26 bonds in films, none of them a sulphide or selenide, our second DFT code agreed in r²SCAN+rVV10 to about 0.01 eV (1 to 2%). So did a 2×2×2 mesh, but for In₂O₃ and silicon's Si–Si, where it was 0.05 to 0.08 eV higher (3 to 13%). The search can miss the molecule's lowest pose near a bond, which leaves a barrier too low. The rest is by the learned potential. In a cell twice as wide, tops moved by 0.05 eV on average (3%) and products by 0.08 eV (13%), mostly down. The choice of random bonds leaves a typical value unsure by about 0.2 eV (11% of a top, and 27% of an energy of reaction), and a lowest value depends on these cells' few most strained bonds. In eight cases of silicon's compounds with no metal, a search with twice the effort moved no lowest or median top or energy of reaction by over 0.07 eV (7% of their mean size).", "definitions": "The molecule H–Y splits across one of the film's bonds M–X, to give M–Y and X–H. Here M is Si, X is O, and Y is the molecule's Cl. Energies over the free gas include the strain of making room in a cell of fixed volume, which a surface would spare, and which can outweigh the bonds' own energies in a dense film or for a large molecule. The molecule reacts alone, inside the film. A second molecule, a surface, a charge or a radical can lower the barrier greatly. Other reactions, as where H goes to an atom that isn't bonded to M, weren't searched, and may be easier or end lower. These products too may lie lower once they have moved further apart. The top is the path's highest saddle, and the barrier counts from the lowest minimum found before it, which is usually the intact molecule near the bond or bound to M. Its way through the film to that minimum isn't included, and may be the slower step. The potential also proposed other forms of the molecule and of the products near the path's two ends, and the ways between those and the path weren't followed. The energy of reaction is that of the products' lowest form found. Where the film relaxed lower once the gas was taken away, energies count from that. Rates are for one bond, by harmonic transition-state theory, with no tunnelling or back reaction. Only the molecule, M, X and X's own H vibrate, none more softly than 60 cm⁻¹. A prefactor goes with the barrier as given, and so holds the zero-point term. The rate at 1 bar is the rate once there times the chance that a molecule is there, in equilibrium with an ideal gas, and free energies have each gas at 1 bar. The film needn't last at these temperatures.", "search": "The cells have 396 such bonds. The potential searched 24 at random, and 24 more whose tops or products were their cell's lowest in a quicker look at the rest. At the random ones it found a saddle at 22 and products that didn't last at 2. Those counts aren't DFT's.", "summary_eV": {"the lowest top over the free gas": {"r²SCAN+rVV10": 0.23, "r²SCAN": 0.51, "rev-vdW-DF2": 0.21, "PBE0-D3(BJ)": 0.23}, "the barrier at the bond with the lowest top": {"r²SCAN+rVV10": 0.66, "r²SCAN": 0.65, "rev-vdW-DF2": 0.57, "PBE0-D3(BJ)": 0.62}, "the lowest energy of reaction": {"r²SCAN+rVV10": -0.25, "r²SCAN": 0.04, "rev-vdW-DF2": -0.16, "PBE0-D3(BJ)": -0.21}, "a typical top over the free gas": {"r²SCAN+rVV10": 1.38, "r²SCAN": 1.68, "rev-vdW-DF2": 1.37, "PBE0-D3(BJ)": 1.42, "note": "It's over 2 bonds. M and X stay bonded at 1 of them."}, "a typical barrier": {"r²SCAN+rVV10": 1.38, "r²SCAN": 1.39, "rev-vdW-DF2": 1.24, "PBE0-D3(BJ)": 1.39, "note": "It's over 2 bonds. M and X stay bonded at 1 of them."}, "a typical energy of reaction": {"r²SCAN+rVV10": 0.97, "r²SCAN": 1.27, "rev-vdW-DF2": 0.94, "PBE0-D3(BJ)": 1.0, "note": "It's over 2 bonds. M and X stay bonded at 1 of them."}}, "methods_agree_on": {"the sign of the lowest energy of reaction": false, "the sign of a typical energy of reaction": true, "the order of the bonds' tops": true, "the order of their energies of reaction": true}, "bonds": [{"cell": 1, "atoms_M_and_X": [4, 105], "chosen_for": "being typical", "no_result": "r²SCAN+rVV10 gave no result here. The products fell back."}, {"cell": 1, "atoms_M_and_X": [31, 68], "chosen_for": "being typical", "no_result": "r²SCAN+rVV10 gave no result here. The products fell back."}, {"cell": 2, "atoms_M_and_X": [11, 104], "chosen_for": "being typical", "outcome": "The path has one saddle.", "over_the_free_gas_and_the_bare_film_eV": {"before the top": {"r²SCAN+rVV10": -0.14, "r²SCAN": 0.15, "rev-vdW-DF2": -0.02, "PBE0-D3(BJ)": -0.12}, "top": {"r²SCAN+rVV10": 1.47, "r²SCAN": 1.77, "rev-vdW-DF2": 1.45, "PBE0-D3(BJ)": 1.49}, "products": {"r²SCAN+rVV10": 0.86, "r²SCAN": 1.15, "rev-vdW-DF2": 0.85, "PBE0-D3(BJ)": 0.86}}, "barrier_eV": {"r²SCAN+rVV10": 1.61, "r²SCAN": 1.62, "rev-vdW-DF2": 1.47, "PBE0-D3(BJ)": 1.61}, "r²SCAN+rVV10": {"zero-point_energies_to_add_eV": {"before the top": 0.07, "top": 0.12, "products": 0.14}, "top's_imaginary_wavenumber_with_the_rest_of_the_film_held_per_cm": 97, "bare_film": {"M's_neighbours_Å": "O 1.62, O 1.62, O 1.63, O 1.63", "X's_neighbours_Å": "Si 1.63, Si 1.64", "angles_at_X_from_M_degrees": [156], "distances_Å": {"M–X": 1.63}, "Bader_charges": {"M": 3.27, "X": -1.64}, "gap_at_Γ_eV": {"r²SCAN+rVV10": 3.02, "PBE0-D3(BJ)": 4.58}}, "before the top": {"distances_Å": {"M–X": 1.62, "M–Y": 3.61, "Y–H": 1.3, "X–H": 2.95}, "Bader_charges": {"M": 3.28, "X": -1.65, "Y": -0.35, "H": 0.35}, "Y's_neighbours_Å": "H 1.30", "gap_at_Γ_eV": {"r²SCAN+rVV10": 3.05, "PBE0-D3(BJ)": 4.62}}, "top": {"distances_Å": {"M–X": 1.95, "M–Y": 2.4, "Y–H": 1.99, "X–H": 1.0}, "Bader_charges": {"M": 3.18, "X": -1.52, "Y": -0.72, "H": 0.65}, "gap_at_Γ_eV": {"r²SCAN+rVV10": 3.0, "PBE0-D3(BJ)": 4.56}}, "products": {"distances_Å": {"M–X": 3.08, "M–Y": 2.07, "Y–H": 2.57, "X–H": 0.97}, "Bader_charges": {"M": 3.19, "X": -1.46, "Y": -0.76, "H": 0.65}, "Y's_neighbours_Å": "Si 2.07", "gap_at_Γ_eV": {"r²SCAN+rVV10": 2.89, "PBE0-D3(BJ)": 4.44}}, "atoms_about_M_at_the_top_Å": "Si(M) 0.00 0.00 0.00; O 0.96 0.08 -1.31; O 0.73 0.51 1.38; O -0.16 -1.60 0.37; O(X) -1.74 -0.09 -0.89; H(H) -1.65 0.79 -1.34; Cl(Y) -0.79 2.25 -0.27; Si -3.41 -0.21 -0.46; O -3.81 0.78 0.76; O 1.45 4.10 -0.31; O -4.16 0.37 -1.77; O -2.91 1.85 -3.54", "rates": {"25 °C": {"log10_prefactor_per_s": 11.4, "log10_rate_once_there_per_s": -15.8, "log10_rate_at_1_bar_per_s": -21.7, "its_range_over_the_methods": [-26.7, -21.4], "free_energy_of_reaction_eV": 1.44}, "400 °C": {"log10_prefactor_per_s": 11.8, "log10_rate_once_there_per_s": -0.2, "log10_rate_at_1_bar_per_s": -6.9, "its_range_over_the_methods": [-9.1, -6.7], "free_energy_of_reaction_eV": 2.02}, "900 °C": {"log10_prefactor_per_s": 11.9, "log10_rate_once_there_per_s": 5.0, "log10_rate_at_1_bar_per_s": -1.7, "its_range_over_the_methods": [-3.0, -1.6], "free_energy_of_reaction_eV": 2.76}}}}, {"cell": 2, "atoms_M_and_X": [15, 96], "chosen_for": "a low top", "outcome": "The path has one saddle. With the rest of the film held, the reacting atoms have no unstable vibration at the top, so their softest stands in for it, and any rate is rougher.", "over_the_free_gas_and_the_bare_film_eV": {"before the top": {"r²SCAN+rVV10": -0.43, "r²SCAN": -0.14, "rev-vdW-DF2": -0.36, "PBE0-D3(BJ)": -0.39}, "top": {"r²SCAN+rVV10": 0.23, "r²SCAN": 0.51, "rev-vdW-DF2": 0.21, "PBE0-D3(BJ)": 0.23}, "products": {"r²SCAN+rVV10": -0.1, "r²SCAN": 0.19, "rev-vdW-DF2": -0.11, "PBE0-D3(BJ)": -0.08}}, "barrier_eV": {"r²SCAN+rVV10": 0.66, "r²SCAN": 0.65, "rev-vdW-DF2": 0.57, "PBE0-D3(BJ)": 0.62}, "r²SCAN+rVV10": {"zero-point_energies_to_add_eV": {"before the top": 0.05, "top": 0.11, "products": 0.13}, "bare_film": {"M's_neighbours_Å": "O 1.65, O 1.66, Si 2.33, Si 2.36", "X's_neighbours_Å": "Si 1.64, Si 1.66", "angles_at_X_from_M_degrees": [145], "distances_Å": {"M–X": 1.66}, "Bader_charges": {"M": 1.66, "X": -1.64}, "gap_at_Γ_eV": {"r²SCAN+rVV10": 3.02, "PBE0-D3(BJ)": 4.58}}, "before the top": {"distances_Å": {"M–X": 1.69, "M–Y": 3.45, "Y–H": 1.3, "X–H": 1.81}, "Bader_charges": {"M": 1.52, "X": -1.63, "Y": -0.37, "H": 0.36}, "Y's_neighbours_Å": "H 1.30", "gap_at_Γ_eV": {"r²SCAN+rVV10": 3.05, "PBE0-D3(BJ)": 4.62}}, "top": {"distances_Å": {"M–X": 2.13, "M–Y": 2.29, "Y–H": 2.15, "X–H": 0.98}, "Bader_charges": {"M": 1.64, "X": -1.49, "Y": -0.72, "H": 0.66}, "gap_at_Γ_eV": {"r²SCAN+rVV10": 2.86, "PBE0-D3(BJ)": 4.41}}, "products": {"distances_Å": {"M–X": 2.92, "M–Y": 2.12, "Y–H": 2.55, "X–H": 0.97}, "Bader_charges": {"M": 1.43, "X": -1.47, "Y": -0.74, "H": 0.66}, "Y's_neighbours_Å": "Si 2.12", "gap_at_Γ_eV": {"r²SCAN+rVV10": 3.11, "PBE0-D3(BJ)": 4.68}}, "atoms_about_M_at_the_top_Å": "Si(M) 0.00 0.00 0.00; O -0.81 -0.43 -1.37; O(X) 0.15 2.00 0.73; Cl(Y) 1.74 0.89 -1.20; Si 1.32 -1.54 1.15; H(H) 1.06 2.15 0.39; Si -1.90 -0.03 1.52; Si -0.69 3.45 0.97; O -2.26 3.13 0.94; O 3.16 1.41 1.99; O -0.28 4.43 -0.22; O -0.19 4.06 2.35", "rates": {"25 °C": {"log10_prefactor_per_s": 11.3, "log10_rate_once_there_per_s": 0.2, "log10_rate_at_1_bar_per_s": -0.4, "its_range_over_the_methods": [-5.1, 0.0], "free_energy_of_reaction_eV": 0.45}, "400 °C": {"log10_prefactor_per_s": 11.8, "log10_rate_once_there_per_s": 6.9, "log10_rate_at_1_bar_per_s": 2.9, "its_range_over_the_methods": [0.7, 3.0], "free_energy_of_reaction_eV": 1.0}, "900 °C": {"log10_prefactor_per_s": 12.0, "log10_rate_once_there_per_s": 9.2, "log10_rate_at_1_bar_per_s": 4.1, "its_range_over_the_methods": [2.9, 4.2], "free_energy_of_reaction_eV": 1.69}}}}, {"cell": 3, "atoms_M_and_X": [27, 78], "chosen_for": "a low top", "outcome": "The path has one saddle. With the rest of the film held, the reacting atoms have no unstable vibration at the top, so their softest stands in for it, and any rate is rougher.", "over_the_free_gas_and_the_bare_film_eV": {"before the top": {"r²SCAN+rVV10": -0.1, "r²SCAN": 0.19, "rev-vdW-DF2": -0.02, "PBE0-D3(BJ)": -0.07}, "top": {"r²SCAN+rVV10": 0.43, "r²SCAN": 0.71, "rev-vdW-DF2": 0.57, "PBE0-D3(BJ)": 0.41}, "products": {"r²SCAN+rVV10": 0.25, "r²SCAN": 0.52, "rev-vdW-DF2": 0.38, "PBE0-D3(BJ)": 0.22}}, "barrier_eV": {"r²SCAN+rVV10": 0.53, "r²SCAN": 0.52, "rev-vdW-DF2": 0.59, "PBE0-D3(BJ)": 0.48}, "r²SCAN+rVV10": {"zero-point_energies_to_add_eV": {"before the top": 0.06, "top": 0.12, "products": 0.14}, "bare_film": {"M's_neighbours_Å": "O 1.63, O 1.64, O 1.66, Si 2.35", "X's_neighbours_Å": "Si 1.65, Si 1.66", "angles_at_X_from_M_degrees": [121], "distances_Å": {"M–X": 1.66}, "Bader_charges": {"M": 2.34, "X": -1.63}, "gap_at_Γ_eV": {"r²SCAN+rVV10": 3.04, "PBE0-D3(BJ)": 4.65}}, "before the top": {"distances_Å": {"M–X": 1.68, "M–Y": 3.46, "Y–H": 1.31, "X–H": 1.78}, "Bader_charges": {"M": 2.26, "X": -1.62, "Y": -0.4, "H": 0.4}, "Y's_neighbours_Å": "H 1.31", "gap_at_Γ_eV": {"r²SCAN+rVV10": 3.06, "PBE0-D3(BJ)": 4.67}}, "top": {"distances_Å": {"M–X": 2.75, "M–Y": 2.13, "Y–H": 2.48, "X–H": 0.97}, "Bader_charges": {"M": 2.05, "X": -1.46, "Y": -0.75, "H": 0.65}, "gap_at_Γ_eV": {"r²SCAN+rVV10": 2.9, "PBE0-D3(BJ)": 4.5}}, "products": {"distances_Å": {"M–X": 3.52, "M–Y": 2.09, "Y–H": 2.12, "X–H": 0.97}, "Bader_charges": {"M": 1.93, "X": -1.46, "Y": -0.76, "H": 0.65}, "Y's_neighbours_Å": "Si 2.09", "gap_at_Γ_eV": {"r²SCAN+rVV10": 2.95, "PBE0-D3(BJ)": 4.55}}, "atoms_about_M_at_the_top_Å": "Si(M) 0.00 0.00 0.00; O -0.31 -0.07 1.58; O -1.18 0.74 -0.82; Cl(Y) 0.72 -1.91 -0.59; Si 1.96 0.90 -0.62; O(X) -1.99 -1.82 -0.55; H(H) -1.62 -2.68 -0.31; O -3.22 0.02 0.90; O -1.59 -0.55 -3.05; Si -3.40 -1.41 0.13; O 0.12 -2.67 -3.36; O -4.49 -1.21 -1.04; O -2.47 -4.02 1.28; Si -3.87 -3.19 1.42", "rates": {"25 °C": {"log10_prefactor_per_s": 11.3, "log10_rate_once_there_per_s": 2.4, "log10_rate_at_1_bar_per_s": -4.0, "its_range_over_the_methods": [-8.8, -3.7], "free_energy_of_reaction_eV": 0.81}, "400 °C": {"log10_prefactor_per_s": 12.1, "log10_rate_once_there_per_s": 8.1, "log10_rate_at_1_bar_per_s": 1.2, "its_range_over_the_methods": [-0.9, 1.3], "free_energy_of_reaction_eV": 1.37}, "900 °C": {"log10_prefactor_per_s": 12.3, "log10_rate_once_there_per_s": 10.0, "log10_rate_at_1_bar_per_s": 3.1, "its_range_over_the_methods": [1.9, 3.2], "free_energy_of_reaction_eV": 2.07}}}, "doubts": ["Some of these results are doubtful; see the notes after them."], "notes_on_the_results": {"doubts": ["The path's stretches weren't all joined by saddles' own descents, so it may have a further hump."]}}, {"cell": 3, "atoms_M_and_X": [29, 93], "chosen_for": "being typical", "outcome": "The path has one saddle. The barrier counts from another minimum of the molecule's, which lies 0.24 eV under the path's start. With the rest of the film held, the reacting atoms have no unstable vibration at the top, so their softest stands in for it, and any rate is rougher. M and X stay bonded in the products.", "over_the_free_gas_and_the_bare_film_eV": {"before the top": {"r²SCAN+rVV10": 0.14, "r²SCAN": 0.44, "rev-vdW-DF2": 0.27, "PBE0-D3(BJ)": 0.19}, "top": {"r²SCAN+rVV10": 1.29, "r²SCAN": 1.6, "rev-vdW-DF2": 1.29, "PBE0-D3(BJ)": 1.35}, "products": {"r²SCAN+rVV10": 1.08, "r²SCAN": 1.39, "rev-vdW-DF2": 1.03, "PBE0-D3(BJ)": 1.13}}, "barrier_eV": {"r²SCAN+rVV10": 1.15, "r²SCAN": 1.16, "rev-vdW-DF2": 1.02, "PBE0-D3(BJ)": 1.16}, "r²SCAN+rVV10": {"zero-point_energies_to_add_eV": {"before the top": 0.07, "top": 0.12, "products": 0.14}, "bare_film": {"M's_neighbours_Å": "O 1.61, O 1.63, O 1.64, Si 2.33", "X's_neighbours_Å": "Si 1.63, Si 1.63", "angles_at_X_from_M_degrees": [146], "distances_Å": {"M–X": 1.63}, "Bader_charges": {"M": 2.58, "X": -1.65}, "gap_at_Γ_eV": {"r²SCAN+rVV10": 3.04, "PBE0-D3(BJ)": 4.65}}, "before the top": {"distances_Å": {"M–X": 1.64, "M–Y": 3.25, "Y–H": 1.3, "X–H": 3.67}, "Bader_charges": {"M": 2.46, "X": -1.65, "Y": -0.39, "H": 0.39}, "Y's_neighbours_Å": "H 1.30", "gap_at_Γ_eV": {"r²SCAN+rVV10": 3.0, "PBE0-D3(BJ)": 4.62}}, "top": {"distances_Å": {"M–X": 1.87, "M–Y": 2.54, "Y–H": 2.6, "X–H": 0.98}, "Bader_charges": {"M": 2.62, "X": -1.52, "Y": -0.75, "H": 0.67}, "gap_at_Γ_eV": {"r²SCAN+rVV10": 2.79, "PBE0-D3(BJ)": 4.4}}, "products": {"distances_Å": {"M–X": 2.02, "M–Y": 2.23, "Y–H": 3.7, "X–H": 0.98}, "Bader_charges": {"M": 2.66, "X": -1.53, "Y": -0.76, "H": 0.68}, "Y's_neighbours_Å": "Si 2.23", "gap_at_Γ_eV": {"r²SCAN+rVV10": 2.91, "PBE0-D3(BJ)": 4.52}}, "atoms_about_M_at_the_top_Å": "Si(M) 0.00 0.00 0.00; O 0.75 -1.42 0.14; O 0.46 1.26 0.91; O(X) -1.69 -0.51 -0.62; H(H) -1.84 -1.40 -0.23; Si 0.56 0.96 -2.09; Cl(Y) -1.21 -0.58 2.15; Si -3.19 0.41 -0.44; O -2.77 1.73 0.37; O -4.07 -0.69 0.34; O -2.97 -2.94 1.23; Si -4.19 -1.87 1.46", "rates": {"25 °C": {"log10_prefactor_per_s": 11.6, "log10_rate_once_there_per_s": -7.8, "log10_rate_at_1_bar_per_s": -18.7, "its_range_over_the_methods": [-24.0, -18.7], "free_energy_of_reaction_eV": 1.67}, "400 °C": {"log10_prefactor_per_s": 12.2, "log10_rate_once_there_per_s": 3.6, "log10_rate_at_1_bar_per_s": -5.5, "its_range_over_the_methods": [-7.8, -5.5], "free_energy_of_reaction_eV": 2.25}, "900 °C": {"log10_prefactor_per_s": 12.3, "log10_rate_once_there_per_s": 7.4, "log10_rate_at_1_bar_per_s": -0.9, "its_range_over_the_methods": [-2.2, -0.9], "free_energy_of_reaction_eV": 3.0}}}}, {"cell": 3, "atoms_M_and_X": [35, 84], "chosen_for": "low products", "outcome": "The path has one saddle. The barrier counts from another minimum of the molecule's, which lies 0.11 eV under the path's start. The products' lowest form is 0.20 eV under the path's own end.", "over_the_free_gas_and_the_bare_film_eV": {"before the top": {"r²SCAN+rVV10": -0.1, "r²SCAN": 0.19, "rev-vdW-DF2": -0.02, "PBE0-D3(BJ)": -0.07}, "top": {"r²SCAN+rVV10": 1.12, "r²SCAN": 1.42, "rev-vdW-DF2": 1.13, "PBE0-D3(BJ)": 1.2}, "products": {"r²SCAN+rVV10": -0.25, "r²SCAN": 0.04, "rev-vdW-DF2": -0.16, "PBE0-D3(BJ)": -0.21}}, "barrier_eV": {"r²SCAN+rVV10": 1.22, "r²SCAN": 1.23, "rev-vdW-DF2": 1.15, "PBE0-D3(BJ)": 1.27}, "r²SCAN+rVV10": {"zero-point_energies_to_add_eV": {"before the top": 0.06, "top": 0.09, "products": 0.15}, "top's_imaginary_wavenumber_with_the_rest_of_the_film_held_per_cm": 159, "bare_film": {"M's_neighbours_Å": "O 1.62, O 1.62, O 1.63, O 1.63", "X's_neighbours_Å": "Si 1.63, Si 1.65", "angles_at_X_from_M_degrees": [153], "distances_Å": {"M–X": 1.63}, "Bader_charges": {"M": 3.27, "X": -1.64}, "gap_at_Γ_eV": {"r²SCAN+rVV10": 3.04, "PBE0-D3(BJ)": 4.65}}, "before the top": {"distances_Å": {"M–X": 1.64, "M–Y": 3.32, "Y–H": 1.31, "X–H": 3.87}, "Bader_charges": {"M": 3.27, "X": -1.64, "Y": -0.4, "H": 0.4}, "Y's_neighbours_Å": "H 1.31", "gap_at_Γ_eV": {"r²SCAN+rVV10": 3.06, "PBE0-D3(BJ)": 4.67}}, "top": {"distances_Å": {"M–X": 1.88, "M–Y": 2.64, "Y–H": 1.84, "X–H": 1.03}, "Bader_charges": {"M": 3.2, "X": -1.53, "Y": -0.68, "H": 0.63}, "gap_at_Γ_eV": {"r²SCAN+rVV10": 3.22, "PBE0-D3(BJ)": 4.86}}, "products": {"distances_Å": {"M–X": 2.76, "M–Y": 2.06, "Y–H": 3.76, "X–H": 0.98}, "Bader_charges": {"M": 3.21, "X": -1.49, "Y": -0.76, "H": 0.67}, "Y's_neighbours_Å": "Si 2.06", "gap_at_Γ_eV": {"r²SCAN+rVV10": 3.02, "PBE0-D3(BJ)": 4.63}}, "atoms_about_M_at_the_top_Å": "Si(M) 0.00 0.00 0.00; O -0.67 1.42 0.37; O -1.07 -1.20 0.25; O 1.17 -0.46 1.04; O(X) 1.27 0.54 -1.28; H(H) 0.88 -0.09 -2.00; Cl(Y) -0.87 -0.46 -2.45; Si 1.52 1.94 -2.32; O 1.96 1.21 -3.71", "rates": {"25 °C": {"log10_prefactor_per_s": 12.1, "log10_rate_once_there_per_s": -8.5, "log10_rate_at_1_bar_per_s": -15.1, "its_range_over_the_methods": [-20.1, -15.1], "free_energy_of_reaction_eV": 0.33}, "400 °C": {"log10_prefactor_per_s": 12.3, "log10_rate_once_there_per_s": 3.2, "log10_rate_at_1_bar_per_s": -3.8, "its_range_over_the_methods": [-6.0, -3.8], "free_energy_of_reaction_eV": 0.9}, "900 °C": {"log10_prefactor_per_s": 12.4, "log10_rate_once_there_per_s": 7.2, "log10_rate_at_1_bar_per_s": 0.2, "its_range_over_the_methods": [-1.1, 0.2], "free_energy_of_reaction_eV": 1.63}}}}], "run_times": ["r²SCAN+rVV10 relaxation of the film alone, in VASP, 3 runs (110 atoms): 192 to 316 s each on 16 vCPUs (AMD EPYC, Intel Xeon).", "a search for the reaction's paths with the learned potential PET-MAD and D3(BJ), 3 runs (112 atoms): 5,008 to 6,131 s each on 8 vCPUs (AMD EPYC).", "r²SCAN+rVV10 search for the saddle and its two sides, in VASP, with the learned potential PET-MAD choosing the steps, 7 runs (112 atoms): 1,237 to 10,426 s each on 16 vCPUs (AMD EPYC, Intel Xeon).", "r²SCAN+rVV10 relaxation of the products, in VASP, with the learned potential PET-MAD choosing the steps, 7 runs (112 atoms): 213 to 635 s each on 16 vCPUs (AMD EPYC, Intel Xeon).", "single points in r²SCAN+rVV10, then rev-vdW-DF2, then r²SCAN, then PBE0-D3(BJ), in VASP, 18 runs (2 to 112 atoms): 176 to 2,016 s each on 16 vCPUs (AMD EPYC, Intel Xeon).", "r²SCAN+rVV10 vibrations of the reacting atoms, by finite differences, in VASP, 20 runs (110 to 112 atoms): 516 to 2,096 s each on 16 vCPUs (AMD EPYC, Intel Xeon).", "r²SCAN+rVV10 single points with no spin, opposed spins and as a triplet, in VASP, 10 runs (112 atoms): 420 to 1,248 s each on 16 vCPUs (AMD EPYC, Intel Xeon).", "r²SCAN+rVV10 relaxation of the film once the gas is taken out, in VASP, with the learned potential PET-MAD choosing the steps, 5 runs (110 atoms): 245 to 601 s each on 16 vCPUs (AMD EPYC, Intel Xeon).", "r²SCAN+rVV10 relaxation and vibrations of the free gas, in VASP (2 atoms): 303 s on 16 vCPUs (Intel Xeon)."]}